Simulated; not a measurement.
{"material": "amorphous Si₀.₈Ta₀.₂O₂.₁ on 4H-SiC", "family": "amorphous insulators on GaN and silicon carbide", "design": {"channel": "4H-SiC", "host": "Si", "guest": "Ta", "share": 0.2, "nitrogen": 0}, "what": "one cell of amorphous Si₀.₈Ta₀.₂O₂.₁", "formula": "Ta8O84Si32", "method": "Quenched from the melt with the learned potential PET-MAD, which also gave the vibrations, and relaxed with its cell in r²SCAN (our DFT code). The gap with vibrations is from one snapshot, so its difference from the gap at rest is noisy. A gap is at Γ. It passes over one filled level for every 20 anions, and up to as many empty ones that are spread over fewer than ten atoms. The optical permittivity is from r²SCAN in VASP.", "check_against_measurements": {"summary": "Barriers for holes were compared with 18 photoemission values from three groups, mostly of simple oxides on GaN. A change of insulator within one group's values was 0.63 eV off, against 1.03 eV for predicting no change, but among the metal oxides alone it was hardly better than predicting no change. Barriers for electrons failed the same check (1.6 eV off, no better than no change), and oxynitrides, the interface's own dipole and the other properties are unchecked.", "properties": {"barrier for holes": {"bar": "missed, with an error in a change of 0.63 eV, where 0.5 was allowed and predicting no change gives 1.03", "least_change_taken_as_resolved": "0.65 eV"}}, "failed": {"barrier for electrons": "an error in a change of 1.63 eV, against a bar of 0.50 and 1.60 for predicting no change"}}, "known_limit": "Against 12 measured cases on GaN and SiC, ten of this method's conduction edges were within about 0.8 eV, as often high as low. MgO's was about 3 eV too low, and that of an oxide of Al and Ti 1.5 eV too high. So a change in the barrier for electrons between insulators was no better than predicting none.", "caveats": ["By our own rule, a cell is partly crystallised if its cations' strongest Bragg peak is over half a perfect crystal's. Glassy ones have 0.15 to 0.4 of it, and some lie between.", "The hybrid's gaps of these glasses can miss those of real films by about 2 eV either way. Silica's is 9.9 eV against a measured 8.9 (Afanas'ev and Stesmans, 2000), and MgO's barriers on GaN are 2.3 eV for holes and 0.1 for electrons, against a measured 1.2 and 2.8 (Supardan and colleagues, 2019)."], "quench_ps": 13.8, "partly_crystallised": false, "density_g_cm3": 3.354, "optical_permittivity_zz": 2.531, "gap_ev": {"r2scan": 4.917, "hse06": 6.075, "dielectric_dependent_pbe0": 8.295, "dielectric_dependent_pbe0_with_vibrations": 7.857}, "cations": {"Si": {"anions_around": 4.0, "median_bond_angstrom": 1.623}, "Ta": {"anions_around": 5.375, "median_bond_angstrom": 1.935}}, "largest_force_left_ev_angstrom": 0.023, "structure_from_learned_potential": {"lattice_angstrom": [[12.322, 0.0, 0.0], [0.0, 12.322, 0.0], [0.0, 0.0, 12.322]], "sites_fractional": [["O", 0.3774, 0.9141, 0.2502], ["O", 0.2015, 0.2639, 0.5776], ["O", 0.9417, 0.658, 0.4512], ["Ta", 0.262, 0.6889, 0.6131], ["O", 0.2254, 0.7019, 0.8218], ["Si", 0.9267, 0.9666, 0.3487], ["Si", 0.8334, 0.5912, 0.4842], ["O", 0.7663, 0.7134, 0.9717], ["O", 0.1924, 0.7668, 0.014], ["O", 0.4124, 0.0211, 0.682], ["Si", 0.1558, 0.0471, 0.3607], ["Si", 0.6071, 0.4955, 0.791], ["O", 0.5631, 0.3993, 0.309], ["Ta", 0.889, 0.6941, 0.3019], ["O", 0.8703, 0.2562, 0.5446], ["O", 0.9364, 0.0819, 0.09], ["Si", 0.5327, 0.8389, 0.4058], ["O", 0.4027, 0.6578, 0.6689], ["Si", 0.0633, 0.5427, 0.1857], ["O", 0.0288, 0.3427, 0.0003], ["O", 0.4358, 0.763, 0.1053], ["Si", 0.7525, 0.7952, 0.0798], ["Si", 0.6777, 0.3821, 0.9798], ["O", 0.1004, 0.9534, 0.0303], ["Si", 0.424, 0.1449, 0.7332], ["Si", 0.3994, 0.6494, 0.1485], ["Si", 0.8287, 0.0249, 0.1375], ["O", 0.8965, 0.5395, 0.9462], ["O", 0.3531, 0.1039, 0.4702], ["O", 0.0201, 0.266, 0.2022], ["O", 0.2044, 0.0484, 0.6335], ["O", 0.2055, 0.9527, 0.4387], ["Si", 0.8049, 0.2011, 0.6434], ["O", 0.6097, 0.7503, 0.6827], ["O", 0.0734, 0.8454, 0.8513], ["O", 0.0864, 0.1779, 0.74], ["O", 0.7923, 0.8641, 0.6198], ["Si", 0.1458, 0.2734, 0.4591], ["O", 0.2069, 0.3227, 0.1353], ["O", 0.6339, 0.8431, 0.0832], ["O", 0.1789, 0.5516, 0.6579], ["O", 0.7982, 0.7195, 0.1778], ["Si", 0.1612, 0.8751, 0.9471], ["Si", 0.7687, 0.5871, 0.9408], ["Si", 0.2381, 0.3826, 0.2497], ["Si", 0.3614, 0.651, 0.3794], ["O", 0.1592, 0.4886, 0.2554], ["Ta", 0.3147, 0.9807, 0.5493], ["O", 0.3196, 0.6633, 0.2546], ["O", 0.7956, 0.3416, 0.9211], ["O", 0.175, 0.5031, 0.869], ["O", 0.6724, 0.2287, 0.2861], ["O", 0.5832, 0.4379, 0.6732], ["O", 0.0468, 0.9965, 0.3059], ["O", 0.1307, 0.7703, 0.6486], ["Si", 0.0345, 0.0631, 0.0083], ["O", 0.8278, 0.9061, 0.0798], ["Si", 0.914, 0.3584, 0.4758], ["Si", 0.4634, 0.4755, 0.2802], ["Ta", 0.9336, 0.4021, 0.9013], ["O", 0.0299, 0.6384, 0.7852], ["O", 0.0211, 0.6551, 0.2361], ["O", 0.6356, 0.8202, 0.4859], ["O", 0.7029, 0.2724, 0.6765], ["O", 0.1054, 0.5675, 0.0634], ["O", 0.2649, 0.9367, 0.8895], ["Si", 0.9174, 0.3455, 0.2264], ["O", 0.6359, 0.2974, 0.0701], ["O", 0.9052, 0.8386, 0.3334], ["O", 0.7693, 0.0789, 0.61], ["O", 0.7582, 0.6563, 0.5701], ["O", 0.5972, 0.2998, 0.4915], ["O", 0.4645, 0.9494, 0.4379], ["Ta", 0.4029, 0.0576, 0.32], ["O", 0.0072, 0.4297, 0.7682], ["O", 0.2229, 0.3204, 0.3638], ["O", 0.7784, 0.597, 0.3621], ["Si", 0.1065, 0.7459, 0.7736], ["Si", 0.0959, 0.2705, 0.0945], ["O", 0.3361, 0.5883, 0.045], ["O", 0.9872, 0.065, 0.8866], ["Si", 0.6994, 0.7732, 0.5894], ["O", 0.53, 0.5997, 0.8138], ["O", 0.471, 0.2027, 0.3389], ["O", 0.4944, 0.5666, 0.1892], ["O", 0.3036, 0.1971, 0.7483], ["O", 0.5131, 0.0498, 0.2044], ["Si", 0.5005, 0.7079, 0.7428], ["Si", 0.199, 0.1734, 0.6727], ["O", 0.0446, 0.3567, 0.476], ["Ta", 0.4154, 0.952, 0.8672], ["Si", 0.1019, 0.5271, 0.7601], ["Si", 0.98, 0.1052, 0.7635], ["Si", 0.5733, 0.2782, 0.3602], ["O", 0.1074, 0.1528, 0.4252], ["O", 0.3233, 0.8305, 0.59], ["O", 0.8784, 0.3456, 0.3501], ["O", 0.5914, 0.3991, 0.8817], ["Si", 0.5903, 0.3129, 0.623], ["O", 0.8393, 0.0232, 0.2689], ["O", 0.4968, 0.2338, 0.6711], ["Si", 0.7089, 0.2304, 0.1603], ["O", 0.2615, 0.6539, 0.4658], ["O", 0.3634, 0.4075, 0.2303], ["O", 0.9057, 0.9889, 0.4757], ["O", 0.5824, 0.8464, 0.2857], ["O", 0.9513, 0.0039, 0.6835], ["Si", 0.8541, 0.9781, 0.5957], ["O", 0.2529, 0.0868, 0.2791], ["O", 0.9553, 0.4657, 0.1865], ["O", 0.4192, 0.5331, 0.3902], ["O", 0.4609, 0.9489, 0.0039], ["Ta", 0.503, 0.899, 0.1593], ["O", 0.8598, 0.4684, 0.525], ["O", 0.7287, 0.5494, 0.8184], ["Ta", 0.2124, 0.6197, 0.9667], ["O", 0.4617, 0.8141, 0.8129], ["O", 0.82, 0.3027, 0.1525], ["O", 0.4508, 0.7376, 0.4162], ["O", 0.7298, 0.1087, 0.1138], ["O", 0.1197, 0.1602, 0.0315], ["O", 0.7051, 0.505, 0.0239], ["O", 0.465, 0.1013, 0.8518], ["O", 0.8817, 0.1939, 0.7514]]}, "structure_after_r2scan": {"lattice_angstrom": [[12.476, -0.302, -0.018], [-0.302, 12.13, -0.107], [-0.018, -0.107, 12.082]], "sites_fractional": [["O", 0.3919, 0.8966, 0.249], ["O", 0.2108, 0.2728, 0.5761], ["O", 0.947, 0.6559, 0.4486], ["Ta", 0.2624, 0.6768, 0.6138], ["O", 0.2242, 0.6975, 0.8136], ["Si", 0.9183, 0.9683, 0.3507], ["Si", 0.8389, 0.5891, 0.4881], ["O", 0.7837, 0.7056, 0.9659], ["O", 0.1863, 0.7623, 0.0124], ["O", 0.3892, 0.023, 0.6997], ["Si", 0.1506, 0.0385, 0.3656], ["Si", 0.6001, 0.4964, 0.7922], ["O", 0.557, 0.3929, 0.2978], ["Ta", 0.8856, 0.6918, 0.3001], ["O", 0.8719, 0.2544, 0.5562], ["O", 0.9377, 0.0847, 0.0894], ["Si", 0.5602, 0.8462, 0.3967], ["O", 0.4021, 0.6518, 0.6665], ["Si", 0.0599, 0.5552, 0.19], ["O", 0.0138, 0.3294, 0.99], ["O", 0.4363, 0.7581, 0.0847], ["Si", 0.7559, 0.7872, 0.073], ["Si", 0.6678, 0.3762, 0.9779], ["O", 0.098, 0.9524, 0.0325], ["Si", 0.4192, 0.1519, 0.7423], ["Si", 0.4032, 0.6447, 0.1387], ["Si", 0.8288, 0.0251, 0.1347], ["O", 0.8944, 0.5177, 0.9325], ["O", 0.3598, 0.0544, 0.4817], ["O", 0.0138, 0.2755, 0.2022], ["O", 0.1874, 0.0627, 0.6537], ["O", 0.1724, 0.9457, 0.4586], ["Si", 0.8024, 0.2081, 0.6576], ["O", 0.609, 0.7496, 0.6724], ["O", 0.0804, 0.8461, 0.8448], ["O", 0.0881, 0.2105, 0.7474], ["O", 0.7979, 0.8682, 0.63], ["Si", 0.1448, 0.2775, 0.4601], ["O", 0.1937, 0.3501, 0.1287], ["O", 0.638, 0.8295, 0.0648], ["O", 0.169, 0.5427, 0.6494], ["O", 0.7939, 0.7134, 0.1758], ["Si", 0.1615, 0.8748, 0.9496], ["Si", 0.7761, 0.5762, 0.9362], ["Si", 0.2294, 0.4021, 0.25], ["Si", 0.3825, 0.6605, 0.3811], ["O", 0.1556, 0.509, 0.2635], ["Ta", 0.2784, 0.9696, 0.5716], ["O", 0.3384, 0.6653, 0.2545], ["O", 0.7756, 0.3291, 0.9146], ["O", 0.163, 0.4953, 0.8622], ["O", 0.6652, 0.2227, 0.2844], ["O", 0.577, 0.4382, 0.6709], ["O", 0.0388, 0.9933, 0.3055], ["O", 0.1326, 0.7641, 0.6395], ["Si", 0.0389, 0.0645, 0.0134], ["O", 0.8294, 0.9035, 0.0774], ["Si", 0.9161, 0.3572, 0.484], ["Si", 0.4694, 0.4801, 0.2743], ["Ta", 0.9186, 0.3752, 0.8836], ["O", 0.0272, 0.6342, 0.7818], ["O", 0.0202, 0.6733, 0.2304], ["O", 0.661, 0.8162, 0.4742], ["O", 0.7022, 0.2802, 0.6821], ["O", 0.0969, 0.5631, 0.0619], ["O", 0.2706, 0.9368, 0.9015], ["Si", 0.9119, 0.3493, 0.2306], ["O", 0.6282, 0.2887, 0.0697], ["O", 0.8889, 0.8376, 0.3439], ["O", 0.766, 0.081, 0.6321], ["O", 0.7683, 0.6568, 0.5764], ["O", 0.6013, 0.3021, 0.4885], ["O", 0.5244, 0.9709, 0.4147], ["Ta", 0.4166, 0.039, 0.3215], ["O", 0.9928, 0.4223, 0.7524], ["O", 0.2128, 0.3302, 0.3596], ["O", 0.7795, 0.5888, 0.3659], ["Si", 0.1079, 0.7426, 0.767], ["Si", 0.0876, 0.2798, 0.0918], ["O", 0.3252, 0.5795, 0.0431], ["O", 0.9985, 0.0728, 0.8872], ["Si", 0.7083, 0.7722, 0.5883], ["O", 0.5302, 0.6038, 0.8147], ["O", 0.4642, 0.1957, 0.3467], ["O", 0.4984, 0.5633, 0.1721], ["O", 0.3076, 0.2157, 0.7559], ["O", 0.5197, 0.0432, 0.1969], ["Si", 0.5019, 0.7088, 0.7387], ["Si", 0.2002, 0.1932, 0.6819], ["O", 0.0449, 0.3551, 0.485], ["Ta", 0.417, 0.9556, 0.8644], ["Si", 0.0895, 0.5194, 0.7529], ["Si", 0.9869, 0.125, 0.7685], ["Si", 0.5695, 0.2752, 0.3573], ["O", 0.1112, 0.1519, 0.426], ["O", 0.322, 0.8275, 0.6005], ["O", 0.8772, 0.3394, 0.3574], ["O", 0.578, 0.3995, 0.884], ["Si", 0.5908, 0.3125, 0.622], ["O", 0.8356, 0.0246, 0.2686], ["O", 0.4978, 0.2265, 0.6656], ["Si", 0.7043, 0.2258, 0.1573], ["O", 0.279, 0.646, 0.4634], ["O", 0.3554, 0.4223, 0.2373], ["O", 0.8952, 0.0031, 0.4775], ["O", 0.5953, 0.8304, 0.2692], ["O", 0.9546, 0.0269, 0.6818], ["Si", 0.8525, 0.988, 0.6021], ["O", 0.2582, 0.0604, 0.2934], ["O", 0.9499, 0.476, 0.2006], ["O", 0.451, 0.5503, 0.3876], ["O", 0.4784, 0.9514, 0.9976], ["Ta", 0.5151, 0.8906, 0.1473], ["O", 0.8652, 0.468, 0.5337], ["O", 0.7244, 0.5447, 0.8138], ["Ta", 0.205, 0.6135, 0.9638], ["O", 0.4631, 0.8185, 0.8045], ["O", 0.814, 0.3056, 0.1537], ["O", 0.4589, 0.7615, 0.4252], ["O", 0.7315, 0.1047, 0.1076], ["O", 0.1249, 0.1643, 0.0439], ["O", 0.7081, 0.4994, 0.0242], ["O", 0.4668, 0.1127, 0.8594], ["O", 0.8858, 0.2136, 0.769]]}, "run_times": ["r²SCAN and HSE06 on the channel's crystal in our DFT code (8 atoms): 8 s on 16 vCPUs (Intel Xeon).", "melt, quench and vibrations of the glass with PET-MAD, 6 runs (124 atoms): 1,035 to 2,204 s each on 4 vCPUs (AMD EPYC, Intel Xeon).", "r²SCAN relaxation of the glass in our DFT code, 6 runs (124 atoms): 179 to 843 s each on 16 vCPUs (AMD EPYC).", "levels of the glass in our DFT code, once with HSE06 and twice with dielectric-dependent PBE0, 6 runs (124 atoms): 319 to 1,192 s each on 16 vCPUs (AMD EPYC, Intel Xeon).", "melt and quench of the insulator on the channel with PET-MAD, 10 runs (273 atoms): 682 to 2,113 s each on 16 vCPUs (AMD EPYC, Intel Xeon).", "r²SCAN relaxation of the stack in our DFT code, 10 runs (369 atoms): 154 to 502 s each on 16 vCPUs (AMD EPYC, Intel Xeon)."]}